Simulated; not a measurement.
{"formula": "HgSe", "space_group": "Pnma", "property": "lattice thermal conductivity", "of": {"temperature_K": 300}, "method": {"name": "the phonons' Boltzmann equation with three-phonon, four-phonon and isotope scattering, and wave-like tunnelling between branches, on forces from r²SCAN+rVV10", "program": "The DFT code, phono3py 4.13 and FourPhonon 1.3, with our own scripts for the force constants", "known_error": "In our tests near 300 K, some in PBEsol, crystals that were too anharmonic for this method or had imaginary modes came out at 0.3 to 4 times the measured value."}, "notes": ["Wavevectors q are in the reciprocal axes of the conventional cell.", "The values leave out spin–orbit coupling."], "caution": "Some of these results are doubtful; see the notes after them.", "values": {"conductivity_W_per_m_K": null}, "structure": {"cell": {"a": 8.348, "b": 4.155, "c": 6.31}, "sites": [["Hg", "4c", 0.2137, 0.25, 0.0714], ["Se", "4c", 0.4147, 0.25, 0.7633]], "relaxed_in": "r²SCAN+rVV10", "starting_structure": "a calculated one from the Alexandria database"}, "ground_state": {"method": "r²SCAN+rVV10", "program": "dft", "energy_above_hull_meV_per_atom": 46, "magnetic_order": "none"}, "notes_on_the_results": {"notes": ["The conductivity isn't settled, since at 300 K the calculated widths of its phonons are on average 10.0% of their frequencies, and we trust this perturbation theory only up to 8%. The fitted force constants give no imaginary phonon.", "Much of the heat would pass by tunnelling between modes, which this method overestimates in a crystal of weakly bound layers, chains or molecules. The solution itself came to 0.52 W/(m K), as a mean over directions. That and the figures below may be far off, and count as no values. In our tests, crystals that were too anharmonic mostly came out at 0.4 to 0.9 times their measured conductivities, but CuI at 4 times. The force constants were fitted to the forces in 140 randomly displaced supercells, with Born charges found by perturbation theory with r²SCAN.", "By direction, the solution came to 0.30 W/(m K) along a, 0.83 along b and 0.42 along c. The lowest isn't settled, since much of it is tunnelling between modes, which this method overestimates across weakly bound layers or chains.", "The heat capacity is 1.47 MJ/(m³ K). In displacements as large as classical thermal motion's, the cubic forces are 26% of the harmonic ones. The strongest bonds set that figure, which says little of a loosely held atom. Over all the modes, most of which carry little heat, the phonons' widths are on average 10.0% of their frequencies. Four-phonon collisions make 30% of the scattering of those that carry the heat.", "Half of the heat is carried by phonons below 22 cm⁻¹, and nine tenths below 64, in a spectrum that reaches 197 and whose widest gap runs from 78 to 106. Half is carried by free paths of over 3.3 nm, in modes that hold 3.7% of the heat capacity. Half is carried by phonons that are faster than 0.94 km/s, and half by those that live longer than 3.3 ps. These medians follow whichever modes still carry the heat, so more scattering can raise them.", "By frequency, in steps of 20 cm⁻¹ from zero, the shares of the heat are 47, 22, 18, 5, 0, 0, 2 and 3%, with 2% above 160. By branch, counted from the lowest at each wavevector, the first 6 carry 16, 22, 14, 3, 4 and 6%, and the other 18 together 34%.", "These are the 8 modes with the largest shares of the heat on this mesh of 1,155 wavevectors, each with its number of equivalent wavevectors, its frequency, speed and lifetime, and their joint share: branch 3 at q = (0, 1/15, 0), ×2, 15 cm⁻¹, 2.6 km/s, 30 ps, 3.6%; branch 3 at q = (1/7, 1/15, 0), ×4, 16 cm⁻¹, 2.4 km/s, 13 ps, 2.3%; branch 2 at q = (1/7, 1/15, 0), ×4, 10 cm⁻¹, 1.3 km/s, 34 ps, 1.7%; branch 2 at q = (0, 1/15, 0), ×2, 6 cm⁻¹, 1.3 km/s, 59 ps, 1.6%; branch 2 at q = (1/7, 1/15, 1/11), ×8, 12 cm⁻¹, 1.1 km/s, 18 ps, 1.3%; branch 3 at q = (0, 1/15, 1/11), ×4, 17 cm⁻¹, 2.0 km/s, 10 ps, 1.1%; branch 3 at q = (0, 0, 1/11), ×2, 10 cm⁻¹, 2.0 km/s, 16 ps, 1.0%; branch 2 at q = (1/7, 0, 1/11), ×4, 6 cm⁻¹, 0.83 km/s, 48 ps, 1.0%. The modes nearest Γ also stand for the longer waves that the mesh misses, so their shares, and those of the lowest frequencies, depend on the mesh. The four-phonon rates are sampled at random, so the lifetime and share of a mode that is scattered mostly that way can be far off.", "It would be 49% higher without four-phonon scattering, the same with one isotope of each element, and 6% lower by relaxation times, which treat every collision as resisting the flow. Tunnelling between modes gives 25% of it, or 0.13 W/(m K), which is left out of the shares of the heat above. Our own correction for the longest sound waves, which phono3py's mesh samples poorly, gives 6% of the conductivity. In grains of 100 nm, whose walls scatter every phonon, it is 0.48 W/(m K), or 92% as much. That includes 0.13 W/(m K) of tunnelling, which was calculated again with the walls' scattering added to the modes' widths. Of the heat in those grains, tunnelling aside, half is carried below 24 cm⁻¹ and nine tenths below 67, and the lowest three branches carry 48%. Tunnelling isn't calculated again for the mean values without four-phonon scattering and with one isotope of each element, but is held at 0.13 W/(m K).", "By the fitted force constants, the lowest optical mode at Γ is 15 cm⁻¹, moving the atoms mostly along b, with 75% of its kinetic energy on Hg and 25% on Se; and the lowest mode of the waves that double the cell, at q = (0, 0, 1/2), is 7 cm⁻¹, moving the atoms mostly along b, with 78% of its kinetic energy on Hg and 22% on Se. Under 40 cm⁻¹ the fit can be off by tens of cm⁻¹, and can hide a weak instability. A mode can be low because its atoms are heavy, so these shares needn't show which atom is held most loosely.", "At 300 K its phonons are strongly damped. Heat then also shifts their frequencies, which is left out, and can change the value by a third or more.", "Its harmonic spectrum, by frozen waves, leaves it unsettled whether any mode is imaginary.", "The remaining notes are on the crystal's structure and ground state.", "The crystal lies 46 meV per atom above another structure of this formula, one from the Materials Project in space group P3_221.", "Another structure of this formula, a measured one (COD 9000047) in space group F-43m, lies 21 meV per atom below the crystal.", "In r²SCAN+rVV10, a gap as narrow as this crystal's is often half the real one, or less."]}, "run_times": {"this_property": ["Drawing of randomly displaced supercells: 1 s on 4 vCPUs (AMD EPYC).", "r²SCAN+rVV10 single point, 144 runs: from 11 s (24 atoms, 24 k-points) to 1.8 min (40 atoms, 3×3×3 k-mesh) on 16 vCPUs, summing to 86 min.", "r²SCAN DFPT permittivity and Born charges with their ground state (8 atoms, 200 k-points, further k-points of its own for the field's response): 53 s on 16 vCPUs (Intel Xeon).", "phono3py and FourPhonon, phonon Boltzmann transport with three-phonon scattering and randomly sampled four-phonon processes, after a fit of force constants to given forces (8 atoms, 1,155 three-phonon q-points): 2.2 min on 16 vCPUs (AMD EPYC).", "Together these used 24 vCPU-hours."]}}